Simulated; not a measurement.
{"formula": "Mg3BiN", "space_group": "Pm-3m", "property": "point defect", "of": {"defect": "O on Bi's site"}, "method": {"name": "r²SCAN supercell at one k-point, searched from several starting structures in PBEsol, relaxed in VASP, given its energies by single points in our DFT code, corrected for its size, and set against HSE06's band edges", "program": "VASP 6.6.1 for the supercells' structures, with our DFT code for their energies, our DFT code for the band edges and the permittivity, and pydefect 0.10.1 for the correction", "known_error": "Twenty donors' levels were 0.15 eV from measured ones on average, but the seven deeper than 0.1 eV were 0.4 off and the worst 1.4; formation energies were 0.5 eV off for Schottky and Frenkel pairs, nearly all in halides, and a like calculation of neutral oxygen vacancies was 0.8 eV off. All those tests but the oxygen vacancies' had VASP's energies for the supercells, and not our DFT code's. The cells weren't relaxed again in our DFT code, which would usually change the energies only slightly. A capture's relaxation and emission peak are more sensitive to that."}, "notes": ["Charges from +1 to −1 were calculated, in a supercell of 50 atoms whose images lie 9.8 Å apart. There, at one mean-value k-point, away from Γ, VASP relaxed eleven defect structures with PBEsol, and then, with r²SCAN, the best at each charge that the defect held. A relaxation stops, often at its first step in the second functional, once it is predicted to gain under 4 meV more in the first or 8 meV in the second, and that gain is counted. One that runs out of steps may have up to 50 meV left. The size correction (after Kumagai and Oba) uses a static permittivity of 27.", "N₂ and O₂ are taken as no richer than at 1000 K and 1 bar, and all else is at 0 K.", "Only the nearest neighbours are listed, so longer bonds may be left out.", "The remaining notes are on the crystal's structure and ground state.", "Without spin–orbit coupling, the gap in r²SCAN of a compound of Pb, Bi or Po can be far wider than the real one, as it is in PbTe and Bi₂Te₃.", "With spin–orbit coupling a gap in r²SCAN is usually too narrow, so it needn't be nearer the real one than the gap without."], "values": {"host_band_gap_eV": 1.26, "stable_charges": [1, 0], "transition_levels": [{"charges": "+1/0", "above_valence_band_eV": 1.06, "below_conduction_band_eV": 0.2}], "formation_energy_with_fermi_level_at_valence_band_top_eV": {"+1": 1.96, "0": 3.02, "-1": 4.4}, "formation_energy_with_fermi_level_in_mid_gap_eV": 2.59, "growth_for_these_energies": {"favours_the_defect": "most", "chemical_potentials_from_elements_at_0_K_eV": {"O": -5.95, "Bi": -0.87}, "in_equilibrium_with": ["elemental Mg", "solid Mg₃N₂ from the Materials Project", "solid MgO from the Materials Project"]}, "unpaired_electrons": {"+1": 0, "0": 1}, "capture_of_a_carrier": {"charge_before": 0, "captures": "hole", "zero_phonon_line_eV": 1.06, "relaxation_energy_eV": 0.4, "mean_phonon_energy_meV": 39, "huang_rhys_factor": 10.3, "classical_barrier_to_nonradiative_capture_eV": 0.27, "emission_peak_if_radiative_eV": 0.66, "emission_width_at_300_K_eV": 0.37}}, "structure": {"cell": {"a": 4.396}, "sites": [["Mg", "3c", 0, 0.5, 0.5], ["Bi", "1a", 0, 0, 0], ["N", "1b", 0.5, 0.5, 0.5]], "relaxed_in": "r²SCAN", "starting_structure": "a calculated one from the Open Quantum Materials Database"}, "ground_state": {"method": "r²SCAN", "program": "our DFT code", "energy_above_hull_meV_per_atom": 0, "magnetic_order": "none"}, "notes_on_the_results": {"notes": ["Aligned by the mean electrostatic potential, HSE06's valence-band top lies 0.27 eV below r²SCAN's, and its conduction-band bottom 0.08 eV below r²SCAN's, whose gap is 1.07 eV with the supercell's settings. These values leave out spin–orbit coupling, which narrows the ground state's gap by 0.41 eV. Unless it is said below, a deep level stays put while those edges move, so its depth changes by that edge's shift.", "The formation energies and levels are from single points in our DFT code with r²SCAN, at the same k-point, on the structures that VASP relaxed: the perfect cell's and the defect's at charges of +1, 0 and −1. The elements' energies are our DFT code's too, as the chemical potentials are. The structures, the spins, the orbitals that decide which states count and the relaxation that follows a capture are VASP's. So are r²SCAN's own gap and band edges above.", "No negative state was found to be stable in the gap (though the crossing (0/−1) lies only 0.11 eV inside the conduction band).", "At a charge of +1, it has 4 Mg at 2.08 Å, where Bi had 12 Mg at 3.11 Å (of which 8 Mg are now 3.51 to 4.30 Å away), and lies 1.4 Å off the site. At a charge of 0, with one unpaired electron and 41% of the atoms' spin on one O, one Bi and one N, it has 4 Mg at 2.04 Å, where Bi had 12 Mg at 3.11 Å (of which 8 Mg are now 3.52 to 4.32 Å away), and lies 1.5 Å off the site.", "At a charge of 0 the defect can capture a hole from the valence-band top, which frees 1.06 eV. The atoms then move, by 2.5 amu^½ Å in mass-weighted distance, and give 0.40 eV to phonons, so the emission peaks at 0.66 eV. Of that relaxation, 0.13 eV is the correction for the cell's size, mostly for the ions' polarisation beyond it. The motion and its forces are only those within the cell. By the forces that set off that motion, the phonons' mean energy is 39 meV, and so the Huang–Rhys factor is 10. That makes the band 0.30 eV wide at half its height in the cold, and 0.37 eV at 300 K. The two states' parabolas cross 0.27 eV up, which is the classical barrier to capture without light. Any error in HSE06's gap passes into these energies. Stiff modes rule the phonons' mean energy, so the Huang–Rhys factor is a lower bound. In our tests in GaN, this method's emission peaks were 0.15 to 0.9 eV too low."]}, "run_times": {"this_property": ["Our DFT code, r²SCAN single point, 5 runs: from 5 s (5 atoms, 108 k-points) to 61 s (50 atoms, 1 k-point, spin-polarised) on 4 vCPUs, summing to 2.4 min.", "Our DFT code, HSE06 single point with band energies (5 atoms, 256 k-points, bands at 3 k-points): 24 s on 16 vCPUs (Intel Xeon).", "Our DFT code, r²SCAN single point with band energies (5 atoms, 256 k-points, bands at 4 k-points): 8 s on 4 vCPUs (Intel Xeon).", "Our DFT code, r²SCAN DFPT Γ-point phonons, permittivity and Born charges with their ground state (5 atoms, 256 k-points, 2,048-point k-mesh for the density and further k-points of its own for the field's response): 2.0 min on 4 vCPUs (Intel Xeon).", "pydefect, finite-size charge corrections, 11 runs: 2 s each on 4 vCPUs (Intel Xeon), summing to 22 s.", "Its runs, timed or not, include those on the perfect crystal, and any on an element, but not those behind its hull of competing phases."]}}